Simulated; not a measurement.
{"formula": "HgAtF", "space_group": "P-1", "property": "refractive index and optical absorption", "method": {"name": "r²SCAN with spin–orbit coupling, by independent particles, with the shift that would give HSE06's gap without the coupling, and without excitons, local fields or phonons", "program": "dft", "known_error": "In our tests it missed 15 measured gaps of compounds of Tl, Pb or Bi by 0.4 eV on average, mostly too low, and eight refractive indices were 4% too high."}, "notes": ["Each transition is smeared by 0.1 eV, which limits how well an onset is placed.", "The remaining notes are on the crystal's structure and ground state.", "Nearly all the compounds of At from which the hull is built are copies of like elements' compounds, so a missing competing phase is likelier than usual.", "Spin–orbit coupling, left out unless a result names it, is strong in At. In our r²SCAN tests it raised four astatides' formation energies by 0.2 eV per At atom, lowered KAtF₄'s by as much, and narrowed the astatides' gaps by up to 0.9 eV.", "The ground state's two gaps alone don't show whether spin–orbit coupling has inverted the bands.", "With spin–orbit coupling a gap in r²SCAN+rVV10 is usually too narrow, unless the bands are inverted, so it needn't be nearer the real one than the gap without."], "caution": "Some of these results are doubtful; see the notes after them.", "structure": {"cell": {"a": 4.374, "b": 4.321, "c": 9.349, "alpha": 89.63, "beta": 81.46, "gamma": 89.75}, "sites": [["Hg", "2i", 0.2168, 0.2513, 0.357], ["At", "2i", 0.2652, 0.7525, 0.8477], ["F", "2i", 0.2033, 0.749, 0.4742]], "relaxed_in": "r²SCAN+rVV10", "starting_structure": "a guess, made by putting other elements into another crystal's structure, with its cell estimated from like compounds, by learned potentials and a fit to DFT's volumes"}, "values": {"refractive_index_at_long_wavelengths": 2.56, "electronic_permittivity": 6.57, "refractive_index_at_589_nm": 2.59, "refractive_index_at_589_nm_by_polarisation": {"along b": 1.99, "at 33° from c": 2.55, "at 41° from a": 3.13}, "birefringence_at_long_wavelengths": 0.941, "birefringence_at_589_nm": 1.141, "abbe_number": null, "onset_of_direct_absorption_at_1_per_μm_eV": 0.88, "onset_above_band_gap_eV": 0.11, "onset_of_direct_absorption_at_10_per_μm_eV": 1.84, "direct_absorption_at_589_nm_per_μm": 13, "efficiency_of_an_ideal_solar_cell_0.5_μm_thick_by_direct_absorption_percent": 22.1}, "ground_state": {"method": "r²SCAN+rVV10", "program": "dft", "energy_above_hull_meV_per_atom": 21, "magnetic_order": "none"}, "notes_on_the_results": {"notes": ["Every transition is moved up by 0.52 eV, which without the coupling would make the least direct gap 1.37 eV, as in HSE06. The coupling narrows r²SCAN's least direct gap by 0.48 eV, to 0.36 eV, which the shift makes 0.88 eV. It narrows r²SCAN's band gap by 0.51 eV, and the same change turns the 1.29 eV in HSE06 into 0.78 eV.", "Some polarisation reaches 1 per μm at 0.88 eV, and at 1.46 eV all of them do, a spread of 0.57 eV. The first polarisation lies along a and the last perpendicular to the ab plane, 88° apart. In between, the strongest absorption falls back to 1.3 per μm, at 1.02 eV.", "Up to 8 eV, the mean ε₂, smoothed by 0.1 eV, has peaks of 5.1 at 2.9 eV, 4.6 at 6.1 eV and 5.8 at 7.5 eV.", "Light of 589 nm lies above the direct gap, so the index there is the real part of a complex one, which we haven't tested and which can change fast with the wavelength. The mean index doesn't rise from 656 nm to 486, where it is 2.85 and 2.62, so it has no Abbe number.", "Sunlight (AM1.5G) offers 56.0 mA/cm² above the band gap of 0.78 eV, of which a film 500 nm thick on a mirror, with no reflection at its front, absorbs 48.9 by direct transitions. With only the radiative loss of a perfect absorber with that gap, a film's efficiency would be 22.1%. That is as uncertain as the absorption near the edge.", "Without the coupling, by the same functional and shift, absorption would reach 1 per μm at 1.54 eV, which is 0.25 eV above its band gap of 1.29 eV; the spread between polarisations would be 0.68 eV; at 589 nm the absorption would be 6.0 per μm and the index 2.55; a film's efficiency would be 26.2%.", "Local fields would lower the index and the absorption most for light polarised perpendicular to its layers. In our tests on four layered semiconductors, that index less the one within the layers was 0.2 to 0.6 too high, so a large birefringence may be half the real one, and a small one many times too small or of the wrong sign. The shift exceeds the unshifted direct gap with the coupling, so the strength of the absorption near the edge is uncertain.", "HSE06's own gap with the coupling is 0.63 eV, where this spectrum takes 0.78.", "The remaining notes are on the crystal's structure and ground state.", "The crystal's structure is within 0.1 Å of space group P2_1/m.", "At its size, the gap in r²SCAN+rVV10 is typically 20 to 40% too narrow, by our tests, and can be under half the real one."]}, "run_times": {"this_property": ["r²SCAN single point, 2 runs (6 atoms): 12 s (60 k-points) and 47 s (240 k-points) on 4 vCPUs (Intel Xeon).", "r²SCAN single point with band energies (6 atoms, 140 k-points, bands at 359 k-points): 23 s on 16 vCPUs (Intel Xeon).", "r²SCAN single point with band energies (6 atoms, 140 k-points, bands at 30 k-points): 30 s on 4 vCPUs (Intel Xeon).", "HSE06 single point with band energies (6 atoms, 96 k-points, bands at 3 k-points): 36 s on 16 vCPUs (Intel Xeon).", "r²SCAN+SOC single point with band energies (6 atoms, 96 k-points, with a search for the band edges over many further k-points): 2.5 min on 16 vCPUs (Intel Xeon).", "r²SCAN+SOC ground state and band symmetries (6 atoms, 144 k-points): 36 s on 16 vCPUs (AMD EPYC).", "r²SCAN+SOC single point with independent-particle optics (6 atoms, 168 k-points, 1,344-point k-mesh for the optics, 64 empty bands): 32 min on 16 vCPUs (Intel Xeon).", "r²SCAN single point with independent-particle optics (6 atoms, 168 k-points, 1,344-point k-mesh for the optics, 32 empty bands): 2.3 min on 16 vCPUs (Intel Xeon).", "r²SCAN single point with independent-particle optics (6 atoms, 192 k-points, 32 empty bands, k·p interpolation between the k-points): 23 min on 4 vCPUs (Intel Xeon).", "Together these used 12 vCPU-hours."]}}